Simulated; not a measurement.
{"formula": "C8H16N4S2", "space_group": "C2/c", "property": "relaxed structure and formation energy", "method": {"name": "r²SCAN+rVV10", "program": "dft", "known_error": "On molecular and organic crystals with hydrogen in our tests, none with a Hubbard U, it put 14 formation energies 0.1 eV per atom below their measured enthalpies, and made volumes 5% too small, on average. Its competing phases and elements may have used any of our builds. Put on one zero, their energies agreed within 0.13 meV per atom in nine of ten, but about one magnetic run in fifty ended in another state."}, "notes": ["The hull is built from a list of measured and predicted phases of these elements, in the same method. Most of those were relaxed by a learned potential and then loosely by DFT, which in a few left the potential's cell as it was.", "The formation energy leaves out zero-point energy, which matters with so much hydrogen, and in our tests those of compounds rich in N–H bonds lay 0.06 to 0.19 eV per atom below their measured enthalpies.", "The cohesive energy is relative to free atoms, and not to free molecules.", "An organic compound can lie far above the hull and still keep, since its bonds change only over high barriers.", "The groups are judged by their atoms' distances, and leave out bonds to metals.", "A label such as C1 counts that element's sites, in the structure's order.", "The formation energy is relative to graphite, H₂ molecules, N₂ molecules and orthorhombic S₈.", "Our list of phases has no other structure of this formula, so none was compared."], "caution": "Some of these results are doubtful; see the notes after them.", "structure": {"cell": {"a": 15.602, "b": 5.985, "c": 11.95, "beta": 103.72}, "sites": [["C", "8f", 0.023, 0.1346, 0.3748], ["C", "8f", 0.0384, 0.2021, 0.7192], ["C", "8f", 0.0903, 0.1551, 0.2987], ["C", "8f", 0.2144, 0.2529, 0.0343], ["H", "8f", 0.0059, 0.2974, 0.4045], ["H", "8f", 0.0216, 0.2987, 0.6393], ["H", "8f", 0.0494, 0.0311, 0.4503], ["H", "8f", 0.0984, 0.2741, 0.7738], ["H", "8f", 0.0992, 0.3284, 0.2751], ["H", "8f", 0.155, 0.0902, 0.3428], ["H", "8f", 0.1493, 0.0468, 0.125], ["H", "8f", 0.2373, 0.0711, 0.5689], ["N", "8f", 0.0587, 0.0285, 0.191], ["N", "8f", 0.2013, 0.0635, 0.0833], ["S", "8f", 0.1583, 0.4878, 0.0437]], "relaxed_in": "r²SCAN+rVV10", "before_relaxation": {"source": "a measured one from the Crystallography Open Database", "space_group": "C2/c", "cell": {"a": 15.729, "b": 6.083, "c": 12.529, "beta": 101.51}, "sites": [["C", "8f", 0.02, 0.1443, 0.3654], ["C", "8f", 0.0367, 0.1914, 0.7171], ["C", "8f", 0.0888, 0.1536, 0.2934], ["C", "8f", 0.2131, 0.2542, 0.0322], ["H", "8f", 0.0053, 0.2925, 0.384], ["H", "8f", 0.0183, 0.2738, 0.6502], ["H", "8f", 0.0435, 0.0671, 0.4326], ["H", "8f", 0.0877, 0.2627, 0.7592], ["H", "8f", 0.0999, 0.3055, 0.277], ["H", "8f", 0.1426, 0.0898, 0.3324], ["H", "8f", 0.1545, 0.058, 0.113], ["H", "8f", 0.2233, 0.037, 0.564], ["N", "8f", 0.0583, 0.0318, 0.1914], ["N", "8f", 0.1963, 0.0683, 0.0749], ["S", "8f", 0.1609, 0.4878, 0.0434]]}}, "values": {"formation_energy_eV_per_atom": -0.101, "energy_above_hull_meV_per_atom": 175, "cohesive_energy_eV_per_atom": 4.25, "band_gap_eV": 1.68, "gap_is_direct": false, "least_direct_gap_eV": 1.7, "density_g_per_cm3": 1.42, "volume_Å3_per_atom": 9.03, "magnetic_order": "none", "covalent_groups_of_non_metals_per_formula_unit": {"C6H12N2": 1, "C2H4N2S2": 1}, "dimensions_of_bonding": 0, "is_polar": false, "nearest_neighbours_Å": {"H–N": 1.02, "C–H": 1.09, "C–N": 1.31, "C–S": 1.67}, "neighbours": {"C1, C2 and C3": "2 H at 1.09 Å (108° apart), 1 N at 1.47 Å and 1 C at 1.55 Å (N–C–C 110°)", "C4": "1 N at 1.31 Å, 1 C at 1.53 Å and 1 S at 1.67 Å", "H1, H2, H3, H4, H5 and H6": "1 C at 1.09 Å", "H7": "1 N at 1.05 Å, facing 1 N at 1.78 Å (N–H···N 177°)", "H8": "1 N at 1.02 Å, facing 1 S at 2.40 Å (N–H···S 114°)", "N1": "3 C at 1.47 Å", "N2": "2 H at 1.02 and 1.05 Å (121° apart) and 1 C at 1.31 Å", "S": "1 C at 1.67 Å"}, "lowest_mixture_of_other_formulas": [{"formula": "(NH4)2S", "space_group": "Fm-3m", "share_of_atoms": 0.733, "formation_energy_eV_per_atom": -0.377, "structure_is_from": "OQMD"}, {"formula": "C", "share_of_atoms": 0.267}], "energy_above_that_mixture_meV_per_atom": 175}, "measured": ["Measured at 294 K: a = 15.729 Å, b = 6.083 Å, c = 12.529 Å and β = 101.51° (Piotrkowska et al., CrystEngComm, 2008; COD 7202169). The relaxed volume is 7.7% smaller. In the measured cell, the relaxed fractional coordinates put every atom but H within 0.14 Å of its measured place, and every H within 0.32 Å. A measured place of H is often rough, above all where it was found with X-rays, which hardly see H and put it too near the atom that it is bonded to."], "notes_on_the_results": {"notes": ["DFT reaches this structure both by itself and after a learned potential has taken the relaxation's first steps. No distortion of lower symmetry was looked for, except any that an order of spins or orbitals brings, so the crystal may be unstable against one.", "Its volume ends 8% smaller than in the measured structure from which it began. The calculation leaves out thermal and zero-point expansion.", "The strongest bonds, judged by their lengths, form separate C₆H₁₂N₂ and C₂H₄N₂S₂ groups, and the shortest contact between those is H–N at 1.78 Å. Between atoms other than H it is N–N at 2.83 Å.", "No moments survive from a start with parallel spins.", "The band gap is indirect, from a point near k = (0.63, 0, −0.39) to a point near k = (1, 0.21, 0). The least direct gap lies at the zone-boundary point k = (1, 0, 0). Here k is in the reciprocal axes of the conventional cell.", "In our tests on crystals of molecules, so narrow a gap in r²SCAN+rVV10 was typically 25 to 40% narrower than HSE06's, which may itself be too narrow."]}, "run_times": {"relaxation_and_ground_state": ["The learned potential PET-MAD, first guess at the structure, which DFT may not use (60 atoms): 31 s on 4 vCPUs (AMD EPYC).", "r²SCAN+rVV10 single point, 2 runs (60 atoms, spin-polarised): 12 s (16 k-points) and 12 s (24 k-points) on 16 vCPUs (AMD EPYC).", "r²SCAN+rVV10 relaxation, 5 runs (60 atoms): from 11 s (24 k-points, 2 steps) to 21 s (16 k-points, 13 steps) on 16 vCPUs (AMD EPYC), summing to 78 s.", "r²SCAN+rVV10 single point with band energies, 2 runs (60 atoms, 24 k-points): 15 s (bands at 32 k-points) and 21 s (bands at 62 k-points) on 16 vCPUs (AMD EPYC).", "Together these used 39 vCPU-minutes."]}}